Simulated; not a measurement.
{"formula": "CsRbUSe3", "space_group": "C2/c", "property": "relaxed structure and formation energy", "method": {"name": "r²SCAN+rVV10", "program": "dft", "known_error": "On compounds of Pa to Cm in our tests, with or without rVV10, it missed over 50 measured formation enthalpies by 0.07 to 0.08 eV per atom and 147 volumes by 2.2% on average. Its competing phases and elements may have used any of our builds. Put on one zero, their energies agreed within 0.13 meV per atom in nine of ten, but about one magnetic run in fifty ended in another state."}, "notes": ["A learned potential took the relaxation's first steps, and DFT finished it. No distortion of lower symmetry was looked for, except any that an order of spins or orbitals brings, so the crystal may be unstable against one.", "The values with spin–orbit coupling rest on a further run, with no atom moved and the spins started along c. All the others leave it out. With Pa to Cm we haven't tested the coupling's effect on the formation energy against measurement, and it can differ much between functionals and between programs.", "The hull is built from a list of measured and predicted phases of these elements, in the same method. Most of those were relaxed by a learned potential and then loosely by DFT, which in a few left the potential's cell as it was.", "In our tests the cohesive energies of Th to Cm missed by up to 1 eV per atom.", "A label such as Se1 counts that element's sites, in the structure's order.", "The formation energy is relative to bcc Cs, bcc Rb, α-U and trigonal Se.", "Our list of phases has no other structure of this formula, so none was compared.", "A partly filled 5f shell has several states in r²SCAN, and a calculation can end in one that is up to 0.1 eV per atom above the lowest, with another gap and another ranking of the magnetic orders.", "The moments on uranium are the spins alone, without the orbital moment, which opposes the spin and is usually as large or larger. The real moments on uranium, and their order, may be quite different, or they may vanish.", "Uranium has no stable isotope, so this crystal is radioactive.", "Its gap is called direct or indirect in the zone of the magnetic cell, which is twice as large as the crystal's primitive cell and folds its bands. r²SCAN puts the filled 5f levels of uranium too high and the empty ones too low, so the real gap may be much wider than r²SCAN's.", "With spin–orbit coupling a gap in r²SCAN+rVV10 is usually too narrow, so it needn't be nearer the real one than the gap without.", "r²SCAN+rVV10 can choose the wrong magnetic order, or give one to a crystal that really has none."], "caution": "Some of these results are doubtful; see the notes after them.", "structure": {"cell": {"a": 7.792, "b": 16.533, "c": 7.523, "beta": 106.79}, "sites": [["Cs", "4e", 0, 0.251, 0.25], ["Rb", "4e", 0, 0.5892, 0.25], ["U", "4e", 0, 0.9477, 0.25], ["Se", "4e", 0, 0.7867, 0.25], ["Se", "8f", 0.2175, 0.0543, 0.5074]], "relaxed_in": "r²SCAN+rVV10", "before_relaxation": {"source": "a calculated one from the Alexandria database", "space_group": "C2/c", "cell": {"a": 8.233, "b": 16.498, "c": 7.607, "beta": 101.84}, "sites": [["Cs", "4e", 0, 0.2422, 0.25], ["Rb", "4e", 0, 0.5845, 0.25], ["U", "4e", 0, 0.9487, 0.25], ["Se", "4e", 0, 0.7866, 0.25], ["Se", "8f", 0.2134, 0.0428, 0.5042]]}}, "values": {"formation_energy_eV_per_atom": -1.482, "energy_above_hull_meV_per_atom": 82, "cohesive_energy_eV_per_atom": 4.1, "band_gap_eV": 1.06, "gap_is_direct": true, "least_direct_gap_eV": 1.06, "density_g_per_cm3": 4.96, "volume_Å3_per_atom": 38.66, "magnetic_order": "antiferromagnetic", "kind_of_order_is_decided_in_this_method": true, "net_moment_μB_per_formula_unit": 0.0, "formation_energy_with_spin_orbit_eV_per_atom": -1.485, "band_gap_with_spin_orbit_eV": 0.83, "dimensions_of_bonding": 3, "is_polar": false, "nearest_neighbours_Å": {"U–Se": 2.66, "Rb–Se": 3.26, "Cs–Se": 3.81}, "neighbours": {"Cs": "8 Se at 3.81 to 4.03 Å [distorted CsSe₈ cube]", "Rb": "5 Se (1 at 3.26, 2 at 3.37 and 2 at 3.39 Å) [distorted RbSe₅ trigonal bipyramid]", "U": "5 Se (1 at 2.66, 2 at 2.80 and 2 at 2.83 Å) [USe₅ trigonal bipyramid]", "Se1": "1 U at 2.66 Å, 1 Rb at 3.26 Å and 4 Cs (2 at 3.81 and 2 at 3.94 Å)", "Se2": "2 U at 2.80 and 2.83 Å (95° apart), 2 Rb at 3.37 and 3.39 Å and 2 Cs at 3.91 and 4.03 Å"}, "lowest_mixture_of_other_formulas": [{"formula": "Cs2USe3", "space_group": "C2/m", "share_of_atoms": 0.5, "formation_energy_eV_per_atom": -1.557, "structure_is_by_analogy": true}, {"formula": "Rb2USe3", "space_group": "C2/m", "share_of_atoms": 0.5, "formation_energy_eV_per_atom": -1.571, "structure_is_by_analogy": true}], "energy_above_that_mixture_meV_per_atom": 82}, "notes_on_the_results": {"notes": ["The lowest orders that were compared lie within 1 meV per magnetic atom of each other, so in this method the crystal would order only below about 10 K, if at all, unless other pairs of spins couple more strongly.", "Through its 5 Se, U shares edges with 2 U. That count leaves out Cs and Rb.", "Its band edges weren't searched for again with spin–orbit coupling, so its gap with that may be too wide."]}, "run_times": {"relaxation_and_ground_state": ["The learned potential PET-OMat, first guess at the structure, which DFT may not use (12 atoms): 7 s on 4 vCPUs (AMD EPYC).", "r²SCAN+rVV10 single point, 2 runs (12 atoms): 18 s (32 k-points, light settings) and 1.7 min (3×3×3 k-mesh, spin-polarised) on 4 vCPUs (Intel Xeon).", "r²SCAN+rVV10 single point, 17 runs (spin-polarised): from 13 s (12 atoms, 32 k-points, light settings) to 5.3 min (24 atoms, 48 k-points, light settings) on 16 vCPUs (Intel Xeon), summing to 16 min.", "r²SCAN+rVV10 relaxation, with its SCF unconverged, 2 runs (spin-polarised): 4.2 min (12 atoms, 45 k-points) and 14 min (24 atoms, 48 k-points) on 16 vCPUs (Intel Xeon).", "r²SCAN+rVV10 relaxation, 3 runs (12 atoms, spin-polarised): from 3.2 min (40 k-points, 2 steps) to 27 min (45 k-points, 13 steps) on 16 vCPUs (Intel Xeon), summing to 34 min.", "r²SCAN+rVV10 relaxation (24 atoms, 48 k-points, spin-polarised, 2 steps): 23 min on 32 vCPUs (Intel Xeon).", "r²SCAN+rVV10 single point, 4 runs (spin-polarised, light settings): from 34 s (12 atoms, 32 k-points) to 2.0 min (24 atoms, 40 k-points) on 16 vCPUs (Intel Xeon), summing to 5.0 min.", "r²SCAN+rVV10 single point with band energies, 3 runs (24 atoms, spin-polarised): from 51 s (12 k-points, bands at 15 k-points) to 5.0 min (48 k-points, bands at 67 k-points) on 16 vCPUs (Intel Xeon), summing to 11 min.", "r²SCAN+rVV10+SOC single point with band energies (24 atoms, 12 k-points, bands at 15 k-points): 3.4 min on 16 vCPUs (Intel Xeon).", "Together these used 36 vCPU-hours."]}}